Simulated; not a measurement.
{"formula": "K2In2RuO6", "space_group": "C2/m", "property": "relaxed structure and formation energy", "method": {"name": "r²SCAN", "program": "dft", "known_error": "On oxides and halides in our tests, it missed measured formation enthalpies by 0.07 eV per atom and volumes by 1% on average. Its competing phases and elements may have used any of our builds. Put on one zero, their energies agreed within 0.13 meV per atom in nine of ten, but about one magnetic run in fifty ended in another state."}, "notes": ["A learned potential took the relaxation's first steps, and DFT finished it. No distortion of lower symmetry was looked for, except any that an order of spins or orbitals brings, so the crystal may be unstable against one.", "The hull is built from a list of measured and predicted phases of these elements, in the same method. Most of those were relaxed by a learned potential and then loosely by DFT, which in a few left the potential's cell as it was.", "In our tests the cohesive energies of 22 transition metals missed by 0.4 eV per atom on average, and a compound carries its elements' errors in proportion.", "A label such as O1 counts that element's sites, in the structure's order.", "The formation energy is relative to bcc K, tetragonal In, hcp Ru and O₂ molecules.", "Our list of phases has no other structure of this formula, so none was compared.", "The calculation leaves out spin–orbit coupling, which is strong on Ru, and can change or remove the moments, and with them the order and any gap.", "r²SCAN can choose the wrong magnetic order, or give one to a crystal that really has none."], "caution": "Some of these results are doubtful; see the notes after them.", "structure": {"cell": {"a": 5.615, "b": 9.552, "c": 6.437, "beta": 106.62}, "sites": [["K", "4g", 0, 0.1677, 0], ["In", "4h", 0, 0.3356, 0.5], ["Ru", "2c", 0, 0, 0.5], ["O", "4i", 0.2516, 0, 0.326], ["O", "8j", 0.2113, 0.1556, 0.6725]], "relaxed_in": "r²SCAN", "before_relaxation": {"source": "a calculated one from the Alexandria database", "space_group": "C2/m", "cell": {"a": 5.691, "b": 9.72, "c": 6.511, "beta": 106.62}, "sites": [["K", "4g", 0, 0.1671, 0], ["In", "4h", 0, 0.3351, 0.5], ["Ru", "2c", 0, 0, 0.5], ["O", "4i", 0.2482, 0, 0.3272], ["O", "8j", 0.2097, 0.1552, 0.673]]}}, "values": {"formation_energy_eV_per_atom": -1.629, "energy_above_hull_meV_per_atom": 32, "cohesive_energy_eV_per_atom": 4.34, "band_gap_eV": 0.27, "gap_is_direct": false, "least_direct_gap_eV": 0.29, "density_g_per_cm3": 5.07, "volume_Å3_per_atom": 15.04, "magnetic_order": "ferromagnetic", "kind_of_order_is_decided_in_this_method": false, "net_moment_μB_per_formula_unit": 2.0, "dimensions_of_bonding": 3, "is_polar": false, "nearest_neighbours_Å": {"Ru–O": 2.02, "In–O": 2.18, "K–O": 2.7}, "neighbours": {"K": "6 O (4 at 2.70 and 2 at 2.82 Å)", "In": "6 O (2 at 2.18, 2 at 2.20 and 2 at 2.21 Å) [InO₆ octahedron, angles 77 to 100°]", "Ru": "6 O (4 at 2.02 and 2 at 2.04 Å) [RuO₆ octahedron, angles 85 to 95°]", "O1": "1 Ru at 2.04 Å, 2 In at 2.18 Å and 2 K at 2.70 Å", "O2": "1 Ru at 2.02 Å, 2 In at 2.20 and 2.21 Å and 2 K at 2.70 and 2.82 Å"}, "shortest_distances_of_other_pairs_Å": {"In–In": 3.14, "K–K": 3.2, "In–Ru": 3.21, "K–Ru": 3.6, "K–In": 3.6}, "lowest_mixture_of_other_formulas": [{"formula": "KInO2", "space_group": "R-3m", "share_of_atoms": 0.485, "formation_energy_eV_per_atom": -1.816, "structure_is_from": "the Materials Project"}, {"formula": "K2Ru3O7", "space_group": "Pnma", "share_of_atoms": 0.364, "formation_energy_eV_per_atom": -1.373, "structure_is_by_analogy": true}, {"formula": "In2O3", "space_group": "Ia-3", "share_of_atoms": 0.151, "formation_energy_eV_per_atom": -1.851, "structure_is_from": "the Materials Project"}], "energy_above_that_mixture_meV_per_atom": 32}, "notes_on_the_results": {"notes": ["Through its 6 O, In shares edges with 3 In and 3 Ru. Through its 6 O, Ru shares edges with 6 In. That count leaves out K.", "The magnetic order is undecided, since an order that lay near or below parallel spins in rougher runs has no final run on this structure.", "The gap depends on the magnetic order: on the k-points of the final runs in r²SCAN, an order with opposed spins at +10.2 meV per Ru has a gap about 0.4 eV wider than the given order's.", "A distortion to a lower symmetry strains the crystal by up to 0.9% and shifts atoms by up to 0.02 Å, which is averaged out in the structure that is given. Before that averaging, Ru has 6 O (2 at 2.00, 2 at 2.04 and 2 at 2.05 Å).", "The band gap is indirect, from a point near k = (0.24, 0.16, 0.17) to a point near k = (0.27, 0.75, −0.28). Both edges of the gap belong to the minority spin. The least direct gap within one spin lies at a point near k = (0.26, 0.77, −0.18). Here k is in the reciprocal axes of the conventional cell.", "Without a U, the gap in r²SCAN of a compound with moments on an open d shell can be several times too narrow."]}, "run_times": {"relaxation_and_ground_state": ["The learned potential PET-MAD, first guess at the structure, which DFT may not use (11 atoms): 8 s on 4 vCPUs (AMD EPYC).", "r²SCAN single point, 6 runs (11 atoms): from 11 s (108 k-points, light settings) to 27 s (144 k-points, spin-polarised, light settings) on 4 vCPUs (Intel Xeon), summing to 2.3 min.", "r²SCAN single point, 9 runs (spin-polarised): from 8 s (22 atoms, 64 k-points, light settings) to 38 s (22 atoms, 120 k-points) on 16 vCPUs, summing to 3.2 min.", "r²SCAN relaxation, 3 runs (spin-polarised): from 31 s (22 atoms, 64 k-points, 5 steps) to 43 s (22 atoms, 64 k-points, 6 steps) on 16 vCPUs (Intel Xeon), summing to 1.9 min.", "r²SCAN single point, 2 runs (22 atoms, spin-polarised, light settings): 12 s (72 k-points) and 14 s (64 k-points) on 16 vCPUs (Intel Xeon).", "r²SCAN single point with band energies, 3 runs (11 atoms, 245 k-points, spin-polarised): from 14 s (bands at 45 k-points) to 29 s (bands at 60 k-points) on 16 vCPUs, summing to 66 s.", "Together these used 1.9 vCPU-hours."]}}